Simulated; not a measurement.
{"material": "amorphous Zn₀.₉Hf₀.₁O₁.₁ on Ge", "family": "amorphous insulators on silicon, germanium and other cubic channels", "design": {"channel": "Ge", "host": "Zn", "guest": "Hf", "share": 0.1, "nitrogen": 0}, "what": "one cell of amorphous Zn₀.₉Hf₀.₁O₁.₁", "formula": "Hf6Zn58O70", "method": "Quenched from the melt with the learned potential PET-MAD, which also gave the vibrations, and relaxed with its cell in r²SCAN (our DFT code). The gap with vibrations is from one snapshot, so its difference from the gap at rest is noisy. A gap is at Γ. It passes over one filled level for every 20 anions, and up to as many empty ones that are spread over fewer than ten atoms. The optical permittivity is from r²SCAN in VASP.", "check_against_measurements": {"summary": "This method failed its check, against internal photoemission from one group on 12 channels and photoemission from seven groups on silicon. Between channels, a change in the insulator's conduction edge over the channel's valence edge was 0.68 eV off (root mean square), where 0.5 was allowed and predicting no change gives 0.70. A change of insulator was 0.69 eV off for electrons, against 0.64, and 0.87 for holes, against 0.92. Without silica, both were about twice as far off as predicting no change. Against internal photoemission, the conduction edges of insulators other than silica lay 0.5 eV too low on silicon, on average, and 0.5 eV too high on germanium. Barriers for holes were 0.7 eV too high on average, and Al₂O₃'s and HfO₂'s on silicon 0.9 to 2.3 eV too high. Nine of the alloy channels weren't compared, SiGe among them. The channel's gap, which the barrier for electrons subtracts, is unchecked, as are the density, the permittivity and the bonds.", "properties": {}}, "caveats": ["By our own rule, a cell is partly crystallised if its cations' strongest Bragg peak is over half a perfect crystal's. Glassy ones have 0.15 to 0.4 of it, and some lie between.", "The hybrid's gaps of these glasses can miss those of real films by about 2 eV either way. Silica's is 9.9 eV against a measured 8.9 (Afanas'ev and Stesmans, 2000)."], "quench_ps": 15.3, "partly_crystallised": false, "density_g_cm3": 5.91, "optical_permittivity_zz": 4.17, "gap_ev": {"r2scan": 1.663, "hse06": 2.861, "dielectric_dependent_pbe0": 3.488, "dielectric_dependent_pbe0_with_vibrations": 3.343}, "cations": {"Hf": {"anions_around": 6.0, "median_bond_angstrom": 2.093}, "Zn": {"anions_around": 3.983, "median_bond_angstrom": 1.974}}, "largest_force_left_ev_angstrom": 0.017, "structure_from_learned_potential": {"lattice_angstrom": [[11.908, 0.0, 0.0], [0.0, 11.908, 0.0], [0.0, 0.0, 11.908]], "sites_fractional": [["O", 0.9315, 0.545, 0.5657], ["O", 0.3939, 0.9307, 0.9305], ["O", 0.9166, 0.9701, 0.9556], ["Zn", 0.8538, 0.4452, 0.2019], ["O", 0.2677, 0.8665, 0.3567], ["Zn", 0.1012, 0.5647, 0.3173], ["Zn", 0.2929, 0.5099, 0.7408], ["Zn", 0.1978, 0.2787, 0.7757], ["Zn", 0.7152, 0.8629, 0.6446], ["O", 0.1559, 0.9624, 0.9976], ["O", 0.763, 0.4388, 0.4079], ["Zn", 0.0119, 0.1501, 0.4339], ["Zn", 0.1936, 0.5747, 0.5391], ["O", 0.3394, 0.1949, 0.0189], ["Zn", 0.7257, 0.2906, 0.7671], ["Zn", 0.3896, 0.6855, 0.8632], ["O", 0.8159, 0.3787, 0.8664], ["Hf", 0.394, 0.9236, 0.2462], ["O", 0.3167, 0.3887, 0.8438], ["Zn", 0.289, 0.2094, 0.244], ["Hf", 0.2651, 0.3654, 0.0068], ["O", 0.955, 0.2755, 0.528], ["O", 0.6618, 0.9397, 0.0171], ["O", 0.45, 0.2726, 0.2209], ["O", 0.1623, 0.6076, 0.7037], ["Zn", 0.7808, 0.9028, 0.9071], ["O", 0.7858, 0.616, 0.1804], ["O", 0.6779, 0.8512, 0.8013], ["Zn", 0.6621, 0.3557, 0.5032], ["O", 0.7191, 0.6667, 0.416], ["O", 0.5118, 0.0202, 0.1732], ["O", 0.1544, 0.2172, 0.3611], ["Zn", 0.6461, 0.7012, 0.8431], ["Zn", 0.7499, 0.2984, 0.0087], ["Zn", 0.5198, 0.8627, 0.0097], ["O", 0.6124, 0.2085, 0.0117], ["O", 0.1411, 0.4741, 0.9844], ["O", 0.7579, 0.6382, 0.9515], ["Zn", 0.4183, 0.4945, 0.4955], ["Zn", 0.9009, 0.6989, 0.5342], ["Zn", 0.0698, 0.9709, 0.8615], ["Zn", 0.806, 0.5365, 0.8248], ["Zn", 0.4895, 0.1655, 0.1043], ["O", 0.4379, 0.5891, 0.7399], ["O", 0.8609, 0.0777, 0.4314], ["Hf", 0.9309, 0.42, 0.4422], ["Zn", 0.195, 0.7751, 0.7008], ["O", 0.5818, 0.7762, 0.5734], ["O", 0.0691, 0.8222, 0.7977], ["O", 0.1815, 0.2167, 0.6088], ["O", 0.5, 0.8806, 0.3687], ["O", 0.93, 0.4534, 0.0622], ["Zn", 0.6363, 0.7981, 0.3797], ["O", 0.5596, 0.5624, 0.1955], ["Zn", 0.7619, 0.2375, 0.2657], ["O", 0.2317, 0.6049, 0.2246], ["Zn", 0.0715, 0.6757, 0.8702], ["Zn", 0.6332, 0.0768, 0.9248], ["Zn", 0.4428, 0.2859, 0.8002], ["Zn", 0.8601, 0.6864, 0.3013], ["O", 0.946, 0.5422, 0.3128], ["O", 0.3851, 0.9817, 0.5963], ["Zn", 0.8947, 0.6129, 0.0425], ["O", 0.2828, 0.0497, 0.2172], ["O", 0.2873, 0.4382, 0.5932], ["O", 0.0688, 0.1411, 0.148], ["Zn", 0.6632, 0.6238, 0.5631], ["O", 0.578, 0.3535, 0.8016], ["O", 0.2091, 0.3384, 0.1723], ["O", 0.3538, 0.7931, 0.7347], ["Zn", 0.4877, 0.2443, 0.3768], ["Zn", 0.2818, 0.7045, 0.3582], ["O", 0.1368, 0.8763, 0.5844], ["O", 0.0285, 0.7053, 0.0352], ["Zn", 0.0156, 0.864, 0.0514], ["Zn", 0.2692, 0.9221, 0.5067], ["O", 0.568, 0.4823, 0.5502], ["Zn", 0.4381, 0.7084, 0.6179], ["O", 0.745, 0.1235, 0.8115], ["Zn", 0.0223, 0.5053, 0.6951], ["O", 0.9694, 0.5484, 0.846], ["Zn", 0.2717, 0.8483, 0.9982], ["Zn", 0.6578, 0.6216, 0.0759], ["Zn", 0.1805, 0.1246, 0.0321], ["Zn", 0.1246, 0.0205, 0.2491], ["Zn", 0.5618, 0.4868, 0.7211], ["O", 0.8686, 0.8241, 0.6249], ["O", 0.6916, 0.5935, 0.7234], ["O", 0.6459, 0.2286, 0.3851], ["O", 0.1117, 0.4401, 0.4364], ["Zn", 0.3826, 0.0896, 0.9025], ["O", 0.656, 0.0015, 0.5692], ["O", 0.8027, 0.0884, 0.2038], ["O", 0.7089, 0.3625, 0.1605], ["O", 0.0539, 0.9937, 0.3913], ["Hf", 0.9941, 0.3759, 0.9289], ["Zn", 0.8963, 0.1191, 0.8567], ["O", 0.1348, 0.26, 0.9397], ["Zn", 0.4327, 0.9297, 0.7584], ["Zn", 0.3122, 0.4577, 0.2348], ["Zn", 0.0634, 0.2822, 0.2293], ["Zn", 0.3318, 0.1347, 0.6152], ["Zn", 0.7288, 0.1314, 0.4932], ["O", 0.9212, 0.7988, 0.3937], ["Zn", 0.6304, 0.1034, 0.6923], ["O", 0.2523, 0.6947, 0.9518], ["Zn", 0.9225, 0.0947, 0.0924], ["O", 0.3558, 0.6465, 0.4912], ["O", 0.3304, 0.1755, 0.7723], ["O", 0.3891, 0.7982, 0.1341], ["O", 0.524, 0.6984, 0.969], ["O", 0.919, 0.3129, 0.2926], ["O", 0.5207, 0.0592, 0.8009], ["O", 0.0044, 0.0673, 0.7418], ["O", 0.3532, 0.4057, 0.3769], ["O", 0.3736, 0.2096, 0.4788], ["Zn", 0.1666, 0.6128, 0.0703], ["Hf", 0.8809, 0.9557, 0.3198], ["Hf", 0.2326, 0.318, 0.4772], ["O", 0.9836, 0.9321, 0.1886], ["Zn", 0.5429, 0.3975, 0.1601], ["Zn", 0.081, 0.8348, 0.4303], ["O", 0.0442, 0.3508, 0.7552], ["Zn", 0.4251, 0.6343, 0.1038], ["Zn", 0.0211, 0.2127, 0.6597], ["O", 0.9051, 0.2235, 0.983], ["O", 0.6923, 0.2419, 0.6147], ["O", 0.3852, 0.4727, 0.0822], ["O", 0.1301, 0.6799, 0.4314], ["O", 0.7328, 0.8827, 0.2829], ["Zn", 0.6723, 0.991, 0.1739], ["Zn", 0.9942, 0.9121, 0.6628], ["Zn", 0.6793, 0.5433, 0.3104], ["Zn", 0.5197, 0.9325, 0.5198]]}, "structure_after_r2scan": {"lattice_angstrom": [[11.756, 0.032, -0.264], [0.032, 11.648, 0.162], [-0.264, 0.162, 12.284]], "sites_fractional": [["O", 0.9317, 0.5423, 0.5577], ["O", 0.3934, 0.9322, 0.9236], ["O", 0.9152, 0.9701, 0.9621], ["Zn", 0.8563, 0.4477, 0.1966], ["O", 0.2799, 0.8758, 0.3506], ["Zn", 0.1143, 0.5612, 0.3128], ["Zn", 0.293, 0.4996, 0.7359], ["Zn", 0.1835, 0.2746, 0.7989], ["Zn", 0.7033, 0.8665, 0.6513], ["O", 0.1559, 0.9613, 0.0003], ["O", 0.7675, 0.443, 0.3981], ["Zn", 0.0338, 0.1443, 0.4483], ["Zn", 0.1931, 0.5689, 0.5358], ["O", 0.3401, 0.1962, 0.0156], ["Zn", 0.7331, 0.2909, 0.7609], ["Zn", 0.3857, 0.6755, 0.8677], ["O", 0.8076, 0.3862, 0.8649], ["Hf", 0.4015, 0.9251, 0.2421], ["O", 0.3134, 0.3848, 0.8506], ["Zn", 0.2966, 0.2112, 0.2462], ["Hf", 0.2674, 0.3681, 0.0103], ["O", 0.9564, 0.2741, 0.5212], ["O", 0.6597, 0.9469, 0.0119], ["O", 0.4568, 0.2706, 0.2264], ["O", 0.1634, 0.6, 0.6905], ["Zn", 0.7758, 0.9049, 0.9096], ["O", 0.7883, 0.6264, 0.179], ["O", 0.6689, 0.8582, 0.8034], ["Zn", 0.6766, 0.3583, 0.5008], ["O", 0.715, 0.6742, 0.4312], ["O", 0.5163, 0.0229, 0.1677], ["O", 0.17, 0.2174, 0.353], ["Zn", 0.6348, 0.704, 0.8426], ["Zn", 0.7426, 0.304, 0.0032], ["Zn", 0.5195, 0.8642, 0.0109], ["O", 0.6043, 0.2132, 0.0022], ["O", 0.14, 0.4798, 0.9831], ["O", 0.7569, 0.6457, 0.952], ["Zn", 0.4215, 0.486, 0.5018], ["Zn", 0.8683, 0.6945, 0.5277], ["Zn", 0.068, 0.9674, 0.8649], ["Zn", 0.8053, 0.5502, 0.8267], ["Zn", 0.4915, 0.1743, 0.1034], ["O", 0.4377, 0.5821, 0.7492], ["O", 0.8746, 0.0676, 0.4342], ["Hf", 0.9379, 0.4217, 0.4367], ["Zn", 0.1893, 0.771, 0.7023], ["O", 0.5647, 0.7805, 0.5875], ["O", 0.0688, 0.8188, 0.8007], ["O", 0.1668, 0.1866, 0.5772], ["O", 0.5119, 0.8923, 0.367], ["O", 0.927, 0.4551, 0.0582], ["Zn", 0.6497, 0.8125, 0.3753], ["O", 0.5649, 0.5697, 0.199], ["Zn", 0.7655, 0.2416, 0.2707], ["O", 0.2425, 0.6057, 0.2259], ["Zn", 0.0743, 0.674, 0.8821], ["Zn", 0.6215, 0.0844, 0.9127], ["Zn", 0.4294, 0.2795, 0.7914], ["Zn", 0.8805, 0.6946, 0.2882], ["O", 0.9556, 0.5447, 0.3033], ["O", 0.3662, 0.9701, 0.5877], ["Zn", 0.8936, 0.6204, 0.0453], ["O", 0.2862, 0.0526, 0.2045], ["O", 0.2956, 0.4206, 0.5975], ["O", 0.0668, 0.1328, 0.1536], ["Zn", 0.643, 0.6333, 0.5678], ["O", 0.5717, 0.3311, 0.7744], ["O", 0.2104, 0.3405, 0.1683], ["O", 0.349, 0.7898, 0.7444], ["Zn", 0.493, 0.2447, 0.3844], ["Zn", 0.2877, 0.7139, 0.369], ["O", 0.1239, 0.8717, 0.5888], ["O", 0.0314, 0.7073, 0.0388], ["Zn", 0.0197, 0.8698, 0.0615], ["Zn", 0.2336, 0.9497, 0.4896], ["O", 0.576, 0.4791, 0.5526], ["Zn", 0.4241, 0.7076, 0.6293], ["O", 0.7392, 0.1199, 0.8097], ["Zn", 0.0178, 0.5077, 0.6929], ["O", 0.9712, 0.5497, 0.8391], ["Zn", 0.2752, 0.8475, 0.995], ["Zn", 0.6571, 0.6301, 0.0745], ["Zn", 0.1853, 0.1211, 0.0489], ["Zn", 0.1355, 0.0073, 0.2537], ["Zn", 0.5642, 0.4811, 0.7199], ["O", 0.8542, 0.8167, 0.626], ["O", 0.6832, 0.6001, 0.7273], ["O", 0.6555, 0.2274, 0.3875], ["O", 0.1206, 0.4391, 0.4368], ["Zn", 0.3728, 0.0919, 0.9009], ["O", 0.6464, 0.0073, 0.5682], ["O", 0.8116, 0.0921, 0.2027], ["O", 0.7107, 0.3617, 0.1532], ["O", 0.0836, 0.9922, 0.4007], ["Hf", 0.9891, 0.3808, 0.9302], ["Zn", 0.8944, 0.1193, 0.8555], ["O", 0.1282, 0.2609, 0.952], ["Zn", 0.4282, 0.9303, 0.755], ["Zn", 0.3204, 0.4529, 0.2375], ["Zn", 0.0664, 0.2777, 0.2296], ["Zn", 0.3237, 0.1243, 0.621], ["Zn", 0.7433, 0.125, 0.4971], ["O", 0.9113, 0.7998, 0.3981], ["Zn", 0.6237, 0.1138, 0.6838], ["O", 0.2517, 0.6911, 0.9544], ["Zn", 0.9198, 0.1039, 0.087], ["O", 0.3557, 0.6398, 0.4996], ["O", 0.3036, 0.1709, 0.7705], ["O", 0.3957, 0.8017, 0.1303], ["O", 0.524, 0.6967, 0.9724], ["O", 0.9237, 0.315, 0.2904], ["O", 0.5068, 0.0713, 0.7855], ["O", 0.9979, 0.0646, 0.7457], ["O", 0.3635, 0.3995, 0.3792], ["O", 0.3893, 0.2068, 0.4951], ["Zn", 0.1707, 0.6125, 0.0774], ["Hf", 0.886, 0.9596, 0.3143], ["Hf", 0.2425, 0.3084, 0.4775], ["O", 0.0, 0.9089, 0.207], ["Zn", 0.5481, 0.4016, 0.1644], ["Zn", 0.066, 0.8212, 0.4479], ["O", 0.0386, 0.3447, 0.7559], ["Zn", 0.4256, 0.6366, 0.1112], ["Zn", 0.0212, 0.2102, 0.6571], ["O", 0.8985, 0.2257, 0.977], ["O", 0.7145, 0.2417, 0.6113], ["O", 0.3915, 0.4714, 0.0873], ["O", 0.1362, 0.679, 0.4222], ["O", 0.7411, 0.8825, 0.2688], ["Zn", 0.6774, 0.9975, 0.162], ["Zn", 0.9833, 0.9027, 0.6679], ["Zn", 0.6851, 0.5609, 0.3142], ["Zn", 0.5048, 0.9326, 0.5177]]}, "run_times": ["r²SCAN and HSE06 on the channel's crystal in our DFT code (8 atoms): 44 s on 16 vCPUs (Intel Xeon).", "melt, quench and vibrations of the glass with PET-MAD, 6 runs (134 atoms): 1,139 to 3,505 s each on 4 vCPUs (AMD EPYC, Intel Xeon).", "r²SCAN relaxation of the glass in our DFT code, 6 runs (134 atoms): 157 to 312 s each on 16 vCPUs (AMD EPYC, Intel Xeon).", "levels of the glass in our DFT code, once with HSE06 and twice with dielectric-dependent PBE0, 6 runs (134 atoms): 590 to 1,061 s each on 16 vCPUs (AMD EPYC, Intel Xeon).", "melt and quench of the insulator on the channel with PET-MAD, 10 runs (268 atoms): 628 to 1,783 s each on 16 vCPUs (AMD EPYC, Intel Xeon).", "r²SCAN relaxation of the stack in our DFT code, 10 runs (268 atoms): 298 to 1,654 s each on 16 vCPUs (AMD EPYC, Intel Xeon)."]}